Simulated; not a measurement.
{"series": "A molecule breaks one of a surface atom's bonds (the etchant: HF; the surface: bare α-quartz SiO₂(0001), closed by siloxane bridges; the site: 1; the bond: to *O (a back bond); the atom's end groups: none; the atom's bonds to the solid: 4)", "what_changes": "the proton's relay", "about": "These values are gathered from the members' own records, and the series may have further members that aren't given here. A pair of members is compared in the methods that have both. The methods disagree on it if two put it in opposite orders, each by more than any stated margin, and it's otherwise too close to tell if one is within that margin. Signs are counted likewise. A percentage is null where the mean size is within the margin. Agreement between methods doesn't show that they're right.", "quantities": [{"quantity": "the adsorption energy, in eV", "methods_and_checks": [{"for": ["HF"], "about": "Plane-wave PAW DFT on slabs in VASP 6.6.1, with no zero-point terms. A learned potential proposed the structures, r²SCAN+rVV10 converged them, and any other method is a single point on those. Where 17 saddles from the same search were set against experiments, mostly for small molecules on silicon and metals, r²SCAN+rVV10's energy from the gas was off by 0.38 eV on average (70% of their mean size), and too low in 16. Against seven measured activation energies of eliminations from silanes, halodisilanes and germanes in the gas, r²SCAN+rVV10 with zero-point terms was off by 0.18 eV on average (8%), and missed our mark on the changes between like reactions (0.28 eV off, or about 100% of their mean size). On those molecules ωB97M-V (7%) and CCSD(T) (5%) met our marks. The highest step of one atom's removal didn't predict the measured activation energies of eight whole etches of Si and SiO₂, and missed our mark. Three of those, all by halogens or their atoms, had a stage for which no path to a stable product was found, and the other five were off by 0.8 eV on average (about 80%). These checks, and any counts of repeated searches, are from calculations in our DFT code, another code. The quickest 26 of 28 steps that were searched afresh in both codes had the same sort of outcome, though in one a search found only a part of the path. Their r²SCAN+rVV10 barriers and other energies differed by a mean 0.018 eV (under 2%), and by at most 0.05 eV but for two reaction energies (0.13 and 0.28 eV), whose searches probably found different products. The other 2 weren't compared. RPBE has no dispersion term, so can put a state that dispersion binds, as it does a large adsorbed molecule, far too high. The methods' agreement is therefore also counted without it."}, {"for": ["H₂O", "NH₃"], "about": "Plane-wave PAW DFT on slabs in VASP 6.6.1, with no zero-point terms. A learned potential proposed the structures, r²SCAN+rVV10 converged them, and any other method is a single point on those. Where 17 saddles from the same search were set against experiments, mostly for small molecules on silicon and metals, r²SCAN+rVV10's energy from the gas was off by 0.38 eV on average (70% of their mean size), and too low in 16. Against seven measured activation energies of eliminations from silanes, halodisilanes and germanes in the gas, r²SCAN+rVV10 with zero-point terms was off by 0.18 eV on average (8%), and missed our mark on the changes between like reactions (0.28 eV off, or about 100% of their mean size). On those molecules ωB97M-V (7%) and CCSD(T) (5%) met our marks. The highest step of one atom's removal didn't predict the measured activation energies of eight whole etches of Si and SiO₂, and missed our mark. Three of those, all by halogens or their atoms, had a stage for which no path to a stable product was found, and the other five were off by 0.8 eV on average (about 80%). These checks, and any counts of repeated searches, are from calculations in our DFT code, another code. The quickest 26 of 28 steps that were searched afresh in both codes had the same sort of outcome, though in one a search found only a part of the path. Their r²SCAN+rVV10 barriers and other energies differed by a mean 0.018 eV (under 2%), and by at most 0.05 eV but for two reaction energies (0.13 and 0.28 eV), whose searches probably found different products. The other 2 weren't compared. RPBE has no dispersion term, so can put a state that dispersion binds, as it does a large adsorbed molecule, far too high. The methods' agreement is therefore also counted without it. A value “on a cluster” is a hybrid's on the slab, corrected to the named method on a cluster that is cut from it, and so isn't independent of that hybrid's."}], "members": [{"member": "HF", "note": "Its own record lists a doubt.", "r²SCAN+rVV10": -0.71, "HSE06-D3(BJ)": -0.6, "rev-vdW-DF2": -0.62, "RPBE": -0.18}, {"member": "H₂O", "note": "Its own record lists a doubt.", "r²SCAN+rVV10": -0.85, "CCSD(T) on a cluster": -0.7, "HSE06-D3(BJ)": -0.76, "rev-vdW-DF2": -0.75, "RPBE": -0.25, "ωB97M-V on a cluster": -0.76}, {"member": "NH₃", "note": "Its own record lists a doubt.", "r²SCAN+rVV10": -0.99, "CCSD(T) on a cluster": -0.83, "HSE06-D3(BJ)": -0.92, "rev-vdW-DF2": -0.92, "RPBE": -0.42, "ωB97M-V on a cluster": -0.89}], "agreement": {"margin": 0.03, "all methods but RPBE and CCSD(T) on a cluster and ωB97M-V on a cluster": {"on_each_member's_sign": {"agree": 3, "disagree": 0}, "on_each_pair's_order": {"agree": 3, "disagree": 0}}, "all methods": {"on_each_member's_sign": {"agree": 3, "disagree": 0}, "on_each_pair's_order": {"agree": 3, "disagree": 0}}, "HSE06-D3(BJ) against r²SCAN+rVV10": {"on_each_member's_sign": {"agree": 3, "disagree": 0}, "on_each_pair's_order": {"agree": 3, "disagree": 0}, "mean_difference": 0.09, "mean_absolute_difference_as_percent_of_the_mean_size": 10.6, "mean_absolute_difference_in_changes_between_members_as_percent_of_their_mean_size": 14.3}, "rev-vdW-DF2 against r²SCAN+rVV10": {"on_each_member's_sign": {"agree": 3, "disagree": 0}, "on_each_pair's_order": {"agree": 3, "disagree": 0}, "mean_difference": 0.0867, "mean_absolute_difference_as_percent_of_the_mean_size": 10.2, "mean_absolute_difference_in_changes_between_members_as_percent_of_their_mean_size": 10.7}, "RPBE against r²SCAN+rVV10": {"on_each_member's_sign": {"agree": 3, "disagree": 0}, "on_each_pair's_order": {"agree": 3, "disagree": 0}, "mean_difference": 0.567, "mean_absolute_difference_as_percent_of_the_mean_size": 66.7, "mean_absolute_difference_in_changes_between_members_as_percent_of_their_mean_size": 25.0}, "CCSD(T) on a cluster against r²SCAN+rVV10": {"on_each_member's_sign": {"agree": 2, "disagree": 0}, "on_each_pair's_order": {"agree": 1, "disagree": 0}, "mean_difference": 0.155, "mean_absolute_difference_as_percent_of_the_mean_size": 16.8, "mean_absolute_difference_in_changes_between_members_as_percent_of_their_mean_size": 7.1}, "ωB97M-V on a cluster against r²SCAN+rVV10": {"on_each_member's_sign": {"agree": 2, "disagree": 0}, "on_each_pair's_order": {"agree": 1, "disagree": 0}, "mean_difference": 0.095, "mean_absolute_difference_as_percent_of_the_mean_size": 10.3, "mean_absolute_difference_in_changes_between_members_as_percent_of_their_mean_size": 7.1}}}, {"quantity": "the reaction energy, in eV", "methods_and_checks": [{"for": ["HF"], "about": "Plane-wave PAW DFT on slabs in VASP 6.6.1, with no zero-point terms. A learned potential proposed the structures, r²SCAN+rVV10 converged them, and any other method is a single point on those. Where 17 saddles from the same search were set against experiments, mostly for small molecules on silicon and metals, r²SCAN+rVV10's energy from the gas was off by 0.38 eV on average (70% of their mean size), and too low in 16. Against seven measured activation energies of eliminations from silanes, halodisilanes and germanes in the gas, r²SCAN+rVV10 with zero-point terms was off by 0.18 eV on average (8%), and missed our mark on the changes between like reactions (0.28 eV off, or about 100% of their mean size). On those molecules ωB97M-V (7%) and CCSD(T) (5%) met our marks. The highest step of one atom's removal didn't predict the measured activation energies of eight whole etches of Si and SiO₂, and missed our mark. Three of those, all by halogens or their atoms, had a stage for which no path to a stable product was found, and the other five were off by 0.8 eV on average (about 80%). These checks, and any counts of repeated searches, are from calculations in our DFT code, another code. The quickest 26 of 28 steps that were searched afresh in both codes had the same sort of outcome, though in one a search found only a part of the path. Their r²SCAN+rVV10 barriers and other energies differed by a mean 0.018 eV (under 2%), and by at most 0.05 eV but for two reaction energies (0.13 and 0.28 eV), whose searches probably found different products. The other 2 weren't compared. RPBE has no dispersion term, so can put a state that dispersion binds, as it does a large adsorbed molecule, far too high. The methods' agreement is therefore also counted without it. A relay comes back unchanged, so it can't change this energy. Any differences here only show which forms of the surface and the product each case's search found."}, {"for": ["H₂O", "NH₃"], "about": "Plane-wave PAW DFT on slabs in VASP 6.6.1, with no zero-point terms. A learned potential proposed the structures, r²SCAN+rVV10 converged them, and any other method is a single point on those. Where 17 saddles from the same search were set against experiments, mostly for small molecules on silicon and metals, r²SCAN+rVV10's energy from the gas was off by 0.38 eV on average (70% of their mean size), and too low in 16. Against seven measured activation energies of eliminations from silanes, halodisilanes and germanes in the gas, r²SCAN+rVV10 with zero-point terms was off by 0.18 eV on average (8%), and missed our mark on the changes between like reactions (0.28 eV off, or about 100% of their mean size). On those molecules ωB97M-V (7%) and CCSD(T) (5%) met our marks. The highest step of one atom's removal didn't predict the measured activation energies of eight whole etches of Si and SiO₂, and missed our mark. Three of those, all by halogens or their atoms, had a stage for which no path to a stable product was found, and the other five were off by 0.8 eV on average (about 80%). These checks, and any counts of repeated searches, are from calculations in our DFT code, another code. The quickest 26 of 28 steps that were searched afresh in both codes had the same sort of outcome, though in one a search found only a part of the path. Their r²SCAN+rVV10 barriers and other energies differed by a mean 0.018 eV (under 2%), and by at most 0.05 eV but for two reaction energies (0.13 and 0.28 eV), whose searches probably found different products. The other 2 weren't compared. RPBE has no dispersion term, so can put a state that dispersion binds, as it does a large adsorbed molecule, far too high. The methods' agreement is therefore also counted without it. A value “on a cluster” is a hybrid's on the slab, corrected to the named method on a cluster that is cut from it, and so isn't independent of that hybrid's. A relay comes back unchanged, so it can't change this energy. Any differences here only show which forms of the surface and the product each case's search found."}], "members": [{"member": "HF", "note": "Its own record lists a doubt.", "r²SCAN+rVV10": -1.14, "HSE06-D3(BJ)": -1.0, "rev-vdW-DF2": -1.07, "RPBE": -0.88}, {"member": "H₂O", "note": "Its own record lists a doubt. It's to the lowest product found, which is at another bond or site than the path.", "r²SCAN+rVV10": -1.14, "HSE06-D3(BJ)": -1.0, "rev-vdW-DF2": -1.07, "RPBE": -0.88}, {"member": "NH₃", "note": "Its own record lists a doubt. It's to the lowest product found, which is at another bond or site than the path.", "r²SCAN+rVV10": -1.14, "HSE06-D3(BJ)": -1.0, "rev-vdW-DF2": -1.07, "RPBE": -0.88}], "agreement": {"margin": 0.03, "all methods but RPBE": {"on_each_member's_sign": {"agree": 3, "disagree": 0}, "on_each_pair's_order": {"agree": 0, "disagree": 0, "too_close_to_tell": 3}}, "all methods": {"on_each_member's_sign": {"agree": 3, "disagree": 0}, "on_each_pair's_order": {"agree": 0, "disagree": 0, "too_close_to_tell": 3}}, "HSE06-D3(BJ) against r²SCAN+rVV10": {"on_each_member's_sign": {"agree": 3, "disagree": 0}, "on_each_pair's_order": {"agree": 0, "disagree": 0, "too_close_to_tell": 3}, "mean_difference": 0.14, "mean_absolute_difference_as_percent_of_the_mean_size": 12.3, "mean_absolute_difference_in_changes_between_members_as_percent_of_their_mean_size": null}, "rev-vdW-DF2 against r²SCAN+rVV10": {"on_each_member's_sign": {"agree": 3, "disagree": 0}, "on_each_pair's_order": {"agree": 0, "disagree": 0, "too_close_to_tell": 3}, "mean_difference": 0.07, "mean_absolute_difference_as_percent_of_the_mean_size": 6.1, "mean_absolute_difference_in_changes_between_members_as_percent_of_their_mean_size": null}, "RPBE against r²SCAN+rVV10": {"on_each_member's_sign": {"agree": 3, "disagree": 0}, "on_each_pair's_order": {"agree": 0, "disagree": 0, "too_close_to_tell": 3}, "mean_difference": 0.26, "mean_absolute_difference_as_percent_of_the_mean_size": 22.8, "mean_absolute_difference_in_changes_between_members_as_percent_of_their_mean_size": null}}}]}